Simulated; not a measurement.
{"formula": "KAuPuSe3", "space_group": "Cmcm", "property": "Bader charges", "method": {"name": "r²SCAN+rVV10, with Bader's analysis of the density", "program": "our DFT code", "known_error": "In our tests on over 100 crystals, our DFT code's and VASP's mean charges of an element differed by 0.01 e in the median, and by about 0.3 e at most, in perchlorates, where our DFT code's match a calculation with all the electrons."}, "notes": ["Sites are numbered by element in the order of the structure's list, and are given only where an element's atoms differ by 0.05 e or more.", "A Bader charge is not an oxidation state: in a salt it's usually smaller, and in an alloy it also counts how the atoms share the space.", "Our own script averages the atoms' charges, and gives any maximum of the density on a bond between two like atoms of a non-metal or metalloid to those atoms.", "The values leave out spin–orbit coupling.", "The remaining notes are on the crystal's structure and ground state.", "A partly filled 5f shell has several states in r²SCAN, and a calculation can end in one that is up to 0.1 eV per atom above the lowest, with another gap and another ranking of the magnetic orders.", "r²SCAN puts the filled 5f levels of plutonium too high and the empty ones too low, so the real gap may be much wider than r²SCAN's.", "The ground state leaves out spin–orbit coupling, which may narrow its gap.", "r²SCAN+rVV10 can choose the wrong magnetic order, or give one to a crystal that really has none."], "caution": "The crystal's structure or ground state is in some doubt; see the notes after the results.", "values": {"mean_charges_e": {"K": 0.82, "Au": -0.17, "Pu": 1.79, "Se": -0.81}, "charges_of_unlike_sites_e": {"Se1": -0.78, "Se2": -0.83}, "mean_basin_volumes_Å3": {"K": 21.0, "Au": 23.8, "Pu": 19.6, "Se": 31.9}}, "structure": {"cell": {"a": 4.195, "b": 14.262, "c": 10.704}, "sites": [["K", "4c", 0, 0.2505, 0.25], ["Au", "4c", 0, 0.5471, 0.25], ["Pu", "4a", 0, 0, 0], ["Se", "4c", 0, 0.9301, 0.25], ["Se", "8f", 0, 0.3678, 0.542]], "relaxed_in": "r²SCAN+rVV10", "starting_structure": "a calculated one from the Alexandria database"}, "ground_state": {"method": "r²SCAN+rVV10", "program": "our DFT code", "energy_above_hull_meV_per_atom": 0, "magnetic_order": "antiferromagnetic"}, "notes_on_the_results": {"notes": ["The remaining notes are on the crystal's structure and ground state.", "The ground state's moments on plutonium are the spins alone, without the orbital moments that spin–orbit coupling brings. The real moments on plutonium, and their order, may be quite different, or they may vanish."]}, "run_times": {"this_property": ["Our DFT code, r²SCAN+rVV10 single point with Bader charges (24 atoms, 72 k-points, spin-polarised): 2.9 min on 16 vCPUs (Intel Xeon)."]}}